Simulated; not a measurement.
{"formula": "Ca2Br3Cl", "space_group": "C2/m", "property": "relaxed structure and formation energy", "method": {"name": "r²SCAN+rVV10", "program": "dft", "known_error": "On layered crystals in our tests, it missed measured formation enthalpies by 0.08 eV per atom and volumes by 1.9% on average. Its competing phases and elements may have used any of our builds. Put on one zero, their energies agreed within 0.13 meV per atom in nine of ten, but about one magnetic run in fifty ended in another state."}, "notes": ["The hull is built from a list of measured and predicted phases of these elements, in the same method. Most of those were relaxed by a learned potential and then loosely by DFT, which in a few left the potential's cell as it was.", "A label such as Ca1 counts that element's sites, in the structure's order.", "The formation energy is relative to fcc Ca, solid Br₂ and Cl₂ molecules.", "Our list of phases has no other structure of this formula, so none was compared.", "The gap of a halide in r²SCAN+rVV10 is typically 25 to 35% too narrow, by our tests."], "structure": {"cell": {"a": 17.119, "b": 4.202, "c": 12.408, "beta": 123.67}, "sites": [["Ca", "4i", 0.1251, 0, 0.3629], ["Ca", "4i", 0.3773, 0, 0.1223], ["Br", "4i", 0.0619, 0, 0.6894], ["Br", "4i", 0.1885, 0, 0.0691], ["Br", "4i", 0.3186, 0, 0.4454], ["Cl", "4i", 0.4403, 0, 0.81]], "relaxed_in": "r²SCAN+rVV10", "before_relaxation": {"source": "a calculated one from the Alexandria database", "space_group": "C2/m", "cell": {"a": 18.126, "b": 4.261, "c": 14.027, "beta": 127.35}, "sites": [["Ca", "4i", 0.1225, 0, 0.3761], ["Ca", "4i", 0.3752, 0, 0.1299], ["Br", "4i", 0.0665, 0, 0.6953], ["Br", "4i", 0.182, 0, 0.0448], ["Br", "4i", 0.31, 0, 0.4443], ["Cl", "4i", 0.4408, 0, 0.7829]]}}, "values": {"formation_energy_eV_per_atom": -2.416, "energy_above_hull_meV_per_atom": 10, "cohesive_energy_eV_per_atom": 4.11, "band_gap_eV": 5.03, "gap_is_direct": false, "least_direct_gap_eV": 5.2, "density_g_per_cm3": 3.18, "volume_Å3_per_atom": 30.95, "magnetic_order": "none", "dimensions_of_bonding": 2, "is_polar": false, "nearest_neighbours_Å": {"Ca–Cl": 2.75, "Ca–Br": 2.87}, "neighbours": {"Ca1": "2 Cl at 2.76 Å and 4 Br (1 at 2.87, 1 at 2.89 and 2 at 2.91 Å) [CaCl₂Br₄ octahedron, angles 84 to 100°]", "Ca2": "1 Cl at 2.75 Å and 5 Br (2 at 2.87, 2 at 2.89 and 1 at 2.92 Å) [CaClBr₅ octahedron, angles 85 to 96°]", "Br1": "3 Ca (2 at 2.87 and 1 at 2.89 Å)", "Br2": "3 Ca (2 at 2.89 and 1 at 2.92 Å)", "Br3": "3 Ca (1 at 2.87 and 2 at 2.91 Å)", "Cl": "3 Ca (1 at 2.75 and 2 at 2.76 Å)"}, "lowest_mixture_of_other_formulas": [{"formula": "CaBr2", "space_group": "R-3m", "share_of_atoms": 0.75, "formation_energy_eV_per_atom": -2.298, "structure_is_from": "Alexandria"}, {"formula": "CaCl2", "space_group": "Pbca", "share_of_atoms": 0.25, "formation_energy_eV_per_atom": -2.808, "structure_is_by_analogy": true}], "energy_above_that_mixture_meV_per_atom": 10}, "notes_on_the_results": {"notes": ["DFT reaches this structure both by itself and after a learned potential has taken the relaxation's first steps. No distortion of lower symmetry was looked for, except any that an order of spins or orbitals brings, so the crystal may be unstable against one.", "Through its 4 Br and 2 Cl, Ca1 shares edges with 6 Ca. Through its 5 Br and 1 Cl, Ca2 shares edges with 6 Ca.", "The strongest bonds, judged by their lengths, form layers, and the shortest contact between those is Br–Br at 3.90 Å.", "The CaBr₂ in the mixture lies 7 meV per atom below a measured form, which is in space group Pnnm (COD 4031227).", "The CaCl₂ in the mixture lies 10 meV per atom below a measured form, which is in space group Pnnm (COD 1011280).", "No moments survive from a start with parallel spins.", "The band gap is indirect, from Γ to the zone-boundary point k = (1, 0, 0). The least direct gap lies at a point near k = (0.55, 0, 0.1). Here k is in the reciprocal axes of the conventional cell."]}, "run_times": {"relaxation_and_ground_state": ["The learned potential PET-MAD, first guess at the structure, which DFT may not use (12 atoms): 14 s on 4 vCPUs (AMD EPYC).", "r²SCAN+rVV10 single point, 2 runs (12 atoms, spin-polarised): 17 s (36 k-points) and 19 s (24 k-points) on 4 vCPUs (Intel Xeon).", "r²SCAN+rVV10 relaxation, 4 runs (12 atoms): from 7 s (24 k-points, 2 steps) to 10 s (24 k-points, 6 steps) on 16 vCPUs, summing to 32 s.", "r²SCAN+rVV10 single point with band energies, 2 runs (12 atoms, 36 k-points): 9 s (bands at 27 k-points) and 11 s (bands at 64 k-points) on 16 vCPUs (AMD EPYC).", "Together these used 17 vCPU-minutes."]}}